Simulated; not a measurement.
{"formula": "Ni2Ga3", "space_group": "P-3m1", "property": "Bader charges", "method": {"name": "r²SCAN, with Bader's analysis of the density", "program": "our DFT code", "known_error": "In our tests on over 100 crystals, our DFT code's and VASP's mean charges of an element differed by 0.01 e in the median, and by about 0.3 e at most, in perchlorates, where our DFT code's match a calculation with all the electrons."}, "notes": ["Sites are numbered by element in the order of the structure's list, and are given only where an element's atoms differ by 0.05 e or more.", "A Bader charge is not an oxidation state: in a salt it's usually smaller, and in an alloy it also counts how the atoms share the space.", "Our own script averages the atoms' charges, and gives any maximum of the density on a bond between two like atoms of a non-metal or metalloid to those atoms.", "Electrons between the atoms, as in an electride, count as an atom's unless the density has a maximum there."], "structure": {"cell": {"a": 4.024, "c": 4.846}, "sites": [["Ni", "2d", "1/3", "2/3", 0.1419], ["Ga", "1a", 0, 0, 0], ["Ga", "2d", "1/3", "2/3", 0.6406]], "relaxed_in": "r²SCAN", "starting_structure": "a measured one from the Crystallography Open Database"}, "values": {"mean_charges_e": {"Ni": -0.47, "Ga": 0.31}, "charges_of_unlike_sites_e": {"Ga1": 0.35, "Ga2": 0.3}, "mean_basin_volumes_Å3": {"Ni": 12.9, "Ga": 14.1}}, "ground_state": {"method": "r²SCAN", "program": "our DFT code", "energy_above_hull_meV_per_atom": 0, "magnetic_order": "none"}, "run_times": {"this_property": ["Our DFT code, r²SCAN single point with Bader charges (5 atoms, 1,470 k-points): 13 s on 4 vCPUs (AMD EPYC)."]}}